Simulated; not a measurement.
{"formula": "Bi2Mg4O9", "space_group": "P-3c1", "property": "lattice thermal conductivity", "of": {"temperature_K": 300}, "method": {"name": "the phonons' Boltzmann equation with three-phonon, four-phonon and isotope scattering, and wave-like tunnelling between branches, on forces from r²SCAN", "program": "The DFT code, phono3py 4.13 and FourPhonon 1.3, with our own scripts for the force constants", "known_error": "In our test of r²SCAN near 300 K on 44 crystals that are bonded in three dimensions, it lay typically 13% above single crystals' measured values and 50% above polycrystals', and one in ten was off by a factor of 2."}, "notes": ["The crystal is taken as perfectly ordered, and any mixing of its elements on one kind of site, as in a solid solution, would usually lower the conductivity, and greatly if their masses differ widely.", "The conductivity is a mean over directions, for the perfect lattice as it is at 0 K, whether or not that survives to this temperature.", "The force constants were fitted to the forces in 48 randomly displaced supercells, with Born charges found by perturbation theory with r²SCAN.", "The strongest bonds set the cubic forces' share, which says little of a loosely held atom.", "The carriers' medians are weighted by the heat that each mode carries, and that of the free path needn't be the product of the other two. These medians follow whichever modes still carry the heat, so more scattering can raise them.", "Branches are counted from the lowest at each wavevector.", "The phonons' mesh has 147 wavevectors, and a listed mode's share of the heat is that of all its equivalent wavevectors together. The modes nearest Γ also stand for the longer waves that the mesh misses, so their shares, and those of the lowest frequencies, depend on the mesh.", "Tunnelling between branches is in the conductivity, and is left out of the shares of the heat and of the medians.", "The grains' walls are taken to scatter every phonon. The values by axis within one grain have the bulk crystal's tunnelling.", "An element's sites are numbered in the order in which the structure lists them.", "Wavevectors q are in the reciprocal axes of the conventional cell.", "The vibrations are calculated without spin–orbit coupling, which can shift them with such heavy atoms.", "The remaining notes are on the crystal's structure and ground state.", "The gap in r²SCAN is typically 20 to 30% too narrow, by our tests."], "values": {"conductivity_W_per_m_K": 8.0, "conductivity_by_axis_W_per_m_K": {"a": 7.5, "b": 7.5, "c": 9.1}, "isotopically_pure_conductivity_W_per_m_K": 8.1, "conductivity_in_100_nm_grains_W_per_m_K": 4.2, "conductivity_by_axis_within_one_100_nm_grain_W_per_m_K": {"a": 4.2, "b": 4.2, "c": 4.0}, "frequency_below_which_heat_is_carried_in_100_nm_grains_cm-1": {"50%": 72, "90%": 222}, "percent_of_heat_by_the_lowest_three_branches_in_100_nm_grains": 54, "lattice_thermal_diffusivity_mm2_per_s": 2.9, "isochoric_heat_capacity_MJ_per_m3_K": 2.76, "heat_carriers": {"median_free_path_nm": 95, "median_speed_km_per_s": 3.2, "median_lifetime_ps": 20, "percent_of_heat_capacity_that_carries_half_the_heat": 0.43}, "frequency_below_which_heat_is_carried_cm-1": {"50%": 61, "90%": 103}, "percent_of_heat_by_frequency_cm-1": {"0 to 50": 46, "50 to 75": 26, "75 to 100": 16, "100 to 125": 5, "125 to 150": 0, "150 to 175": 0, "175 to 200": 0, "200 to 225": 1, "over 225": 5}, "percent_of_heat_by_branch": {"1": 17, "2": 30, "3": 23, "4": 7, "5": 8, "6": 3, "7 to 90": 12}, "modes_that_carry_the_most_heat": [{"branch": 3, "at": "q = (0, 0, 1/3)", "equivalent_wavevectors": 2, "frequency_cm-1": 47, "speed_km_per_s": 5.7, "lifetime_ps": 98, "percent_of_heat": 11.0}, {"branch": 3, "at": "q = (1/7, 0, 0)", "equivalent_wavevectors": 6, "frequency_cm-1": 64, "speed_km_per_s": 5.5, "lifetime_ps": 20, "percent_of_heat": 7.9}, {"branch": 2, "at": "q = (0, 1/7, 1/3)", "equivalent_wavevectors": 6, "frequency_cm-1": 46, "speed_km_per_s": 3.2, "lifetime_ps": 73, "percent_of_heat": 7.8}, {"branch": 2, "at": "q = (1/7, 0, 0)", "equivalent_wavevectors": 6, "frequency_cm-1": 36, "speed_km_per_s": 3.4, "lifetime_ps": 51, "percent_of_heat": 7.3}, {"branch": 2, "at": "q = (1/7, 0, 1/3)", "equivalent_wavevectors": 6, "frequency_cm-1": 45, "speed_km_per_s": 3.3, "lifetime_ps": 52, "percent_of_heat": 5.7}, {"branch": 1, "at": "q = (0, 1/7, 1/3)", "equivalent_wavevectors": 6, "frequency_cm-1": 46, "speed_km_per_s": 3.3, "lifetime_ps": 40, "percent_of_heat": 4.6}, {"branch": 5, "at": "q = (1/7, 0, 1/3)", "equivalent_wavevectors": 6, "frequency_cm-1": 76, "speed_km_per_s": 4.9, "lifetime_ps": 16, "percent_of_heat": 4.1}, {"branch": 1, "at": "q = (1/7, 0, 0)", "equivalent_wavevectors": 6, "frequency_cm-1": 35, "speed_km_per_s": 3.2, "lifetime_ps": 30, "percent_of_heat": 3.8}], "heat_capacity_weighted_anharmonic_linewidth_percent_of_frequency": 1.3, "cubic_forces_at_classical_thermal_displacements_percent_of_harmonic": 16, "four_phonon_percent_of_heat_carrying_phonons_scattering": 3, "tunnelling_percent_of_conductivity": 5}, "structure": {"cell": {"a": 5.287, "c": 14.23}, "sites": [["Bi", "4c", 0, 0, 0.1406], ["Mg", "4d", "1/3", "2/3", 0.0166], ["Mg", "4d", "1/3", "2/3", 0.3124], ["O", "6f", 0.2966, 0, 0.25], ["O", "12g", 0.0298, 0.3704, 0.9163]], "relaxed_in": "r²SCAN", "starting_structure": "a calculated one from the Alexandria database"}, "ground_state": {"method": "r²SCAN", "program": "dft", "energy_above_hull_meV_per_atom": 0, "magnetic_order": "none"}, "notes_on_the_results": {"notes": ["The conductivity would be 3% higher without four-phonon scattering, and unchanged in the relaxation-time approximation.", "Our own correction for the longest sound waves, which phono3py's mesh samples poorly, gives 22% of the conductivity.", "Tunnelling isn't calculated again for the mean values without four-phonon scattering, with one isotope of each element and in grains, but is held at 0.39 W/(m K).", "By the fitted force constants, the lowest optical mode at Γ is 73 cm⁻¹, moving the atoms mostly perpendicular to c, with 71% of its kinetic energy on Bi, 17% on O (17% on O2) and 12% on Mg (10% on Mg1); and the lowest mode of the waves that double the cell, at A, is 40 cm⁻¹, moving the atoms mostly perpendicular to c, with 65% of its kinetic energy on Bi, 21% on O (14% on O2) and 14% on Mg. Under 40 cm⁻¹ the fit can be off by tens of cm⁻¹, and can hide a weak instability.", "A separate calculation of its harmonic spectrum, by frozen waves, found no imaginary mode at its own wavevectors."]}, "run_times": {"this_property": ["Drawing of randomly displaced supercells: 3 s on 4 vCPUs (AMD EPYC).", "r²SCAN single point, 52 runs: from 13 s (120 atoms, 3 k-points) to 89 s (150 atoms, 12 k-points) on 16 vCPUs (AMD EPYC), summing to 31 min.", "r²SCAN DFPT permittivity and Born charges with their ground state (30 atoms, 50 k-points, further k-points of its own for the field's response): 38 s on 16 vCPUs (AMD EPYC).", "phono3py and FourPhonon, phonon Boltzmann transport with three-phonon scattering and randomly sampled four-phonon processes, after a fit of force constants to given forces (30 atoms, 147 three-phonon q-points): 4.3 min on 16 vCPUs (AMD EPYC).", "Together these used 9.5 vCPU-hours."]}}